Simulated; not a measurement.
{"formula": "TaB2", "space_group": "P6/mmm", "property": "the elastic constants, and the bulk, shear and Young's moduli", "method": {"name": "small strains, starting from the crystal as relaxed in BLYP", "program": "our DFT code", "run_in": "BLYP", "as_run": ["Our DFT code strained the relaxed crystal, in BLYP."], "in_general": "The cell is strained slightly along each independent direction, its atoms are relaxed, and the elastic constants are read from the stresses, in the ground state's own method and magnetic order. The moduli are Hill's means for a dense polycrystal at 0 K. They say how a perfect crystal gives at first, and nothing of when it yields or breaks. Our DFT code, VASP or ABINIT gives the forces and stresses, and our own scripts fit the constants to them. Outside our DFT code they also relax the atoms, and they correct VASP's stress for its cutoff."}, "notes": ["Our DFT code strained the relaxed crystal, in BLYP."], "structure": {"cell": {"a": 3.104, "c": 3.416}, "sites": [["Ta", "1a", 0, 0, 0], ["B", "2d", "1/3", "2/3", 0.5]], "relaxed_in": "BLYP", "starting_structure": "a measured one from the Crystallography Open Database"}, "values": {"bulk_modulus_in_GPa": 278, "shear_modulus_in_GPa": 159, "Young's_modulus_in_GPa": 401}, "notes_on_the_results": {"notes": ["Elastic constants in GPa (atoms relaxed under strains of about 2%, x along a and y in the plane of a and b): C₁₁ = 545, C₁₂ = 131, C₁₃ = 207, C₃₃ = 348, C₄₄ = 166.", "A polycrystal, by Hill's mean: bulk modulus 278 GPa, shear modulus 159 GPa, Young's modulus 401 GPa, Poisson's ratio 0.26."]}, "run_times": {"this_calculation": ["Our DFT code, BLYP relaxation in a fixed cell for the elastic constants, 2 runs (3 atoms, 12,672 k-points, 1 step): 5 to 12 s each on 4 vCPUs (Intel Xeon).", "Our DFT code, BLYP relaxation in a fixed cell for the elastic constants, 2 runs (3 atoms, 12,672 k-points, 3 steps): 33 to 35 s each on 16 vCPUs (Intel Xeon).", "Together these used 19 vCPU-minutes."]}}